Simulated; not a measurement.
{"formula": "CsAg2AlF6", "space_group": "R-3", "property": "relaxed structure and formation energy", "method": {"name": "r²SCAN", "program": "dft", "known_error": "On oxides and halides in our tests, it missed measured formation enthalpies by 0.07 eV per atom and volumes by 1% on average. Its competing phases and elements may have used any of our builds. Put on one zero, their energies agreed within 0.13 meV per atom in nine of ten, but about one magnetic run in fifty ended in another state."}, "notes": ["A learned potential took the relaxation's first steps, and DFT finished it. No distortion of lower symmetry was looked for, except any that an order of spins or orbitals brings, so the crystal may be unstable against one.", "The hull is built from a list of measured and predicted phases of these elements, in the same method. Most of those were relaxed by a learned potential and then loosely by DFT, which in a few left the potential's cell as it was.", "In our tests the cohesive energies of 22 transition metals missed by 0.4 eV per atom on average, and a compound carries its elements' errors in proportion.", "The formation energy is relative to bcc Cs, fcc Ag, fcc Al and F₂ molecules.", "Our list of phases has no other structure of this formula, so none was compared.", "r²SCAN puts Cu's and Ag's filled d levels too high, so such a compound's gap is typically 1 to 2 eV too narrow, and can close."], "values": {"formation_energy_eV_per_atom": -2.62, "energy_above_hull_meV_per_atom": 45, "cohesive_energy_eV_per_atom": 4.15, "band_gap_eV": 3.14, "gap_is_direct": true, "least_direct_gap_eV": 3.14, "density_g_per_cm3": 5.0, "volume_Å3_per_atom": 16.26, "magnetic_order": "none", "dimensions_of_bonding": 3, "is_polar": false, "nearest_neighbours_Å": {"Al–F": 1.82, "Ag–F": 2.34, "Cs–F": 2.97}, "neighbours": {"Cs": "6 F at 2.97 Å [CsF₆ octahedron, angles 79 to 101°; 6 more F at 3.89 Å]", "Ag": "6 F (3 at 2.34 and 3 at 2.63 Å)", "Al": "6 F at 1.82 Å [AlF₆ octahedron]", "F": "1 Al at 1.82 Å, 2 Ag at 2.34 and 2.63 Å and 1 Cs at 2.97 Å"}, "shortest_distances_of_other_pairs_Å": {"Ag–Al": 3.24, "Cs–Ag": 3.7, "Ag–Ag": 3.97}, "lowest_mixture_of_other_formulas": [{"formula": "Cs2AgAl3F12", "space_group": "R-3m", "share_of_atoms": 0.45, "formation_energy_eV_per_atom": -3.45, "structure_is_from": "Alexandria"}, {"formula": "AgF", "space_group": "P6_3/mmc", "share_of_atoms": 0.3, "formation_energy_eV_per_atom": -1.159, "structure_is_from": "our own calculations"}, {"formula": "Cs2AgAlF6", "space_group": "Fm-3m", "share_of_atoms": 0.25, "formation_energy_eV_per_atom": -3.06, "structure_is_from": "the Materials Project"}], "energy_above_that_mixture_meV_per_atom": 45}, "structure": {"cell": {"a": 6.243, "c": 14.452}, "sites": [["Cs", "3a", 0, 0, 0], ["Ag", "6c", 0, 0, 0.2761], ["Al", "3b", 0, 0, 0.5], ["F", "18f", 0.0472, 0.2562, 0.4267]], "relaxed_in": "r²SCAN", "before_relaxation": {"source": "a calculated one from the Alexandria database", "space_group": "R-3", "cell": {"a": 6.33, "c": 14.824}, "sites": [["Cs", "3a", 0, 0, 0], ["Ag", "6c", 0, 0, 0.2765], ["Al", "3b", 0, 0, 0.5], ["F", "18f", 0.0431, 0.2549, 0.4275]]}}, "notes_on_the_results": {"notes": ["Through its 6 F, Ag shares a face with 1 Al, edges with 3 Ag, and corners with 3 Al. Through its 6 F, Al shares faces with 2 Ag, and corners with 6 Ag. That count leaves out Cs.", "The AgF in the mixture lies 20 meV per atom below a measured form, which is in space group Fm-3m (COD 9008598).", "No moments survive from a start with parallel spins.", "The band gap is direct, at Γ. The valence bands are as high at a point near k = (0.24, −0.1, 0.05), to within 0.01 eV. Here k is in the reciprocal axes of the conventional cell."]}, "run_times": {"relaxation_and_ground_state": ["The learned potential PET-MAD, first guess at the structure, which DFT may not use (10 atoms): 9 s on 4 vCPUs (Intel Xeon).", "r²SCAN single point, 2 runs (10 atoms): 9 s (4×4×4 k-mesh, spin-polarised) and 12 s (6×6×6 k-mesh) on 4 vCPUs (Intel Xeon).", "r²SCAN relaxation (10 atoms, 4×4×4 k-mesh, 4 steps): 10 s on 4 vCPUs (Intel Xeon).", "r²SCAN single point with band energies, 2 runs (10 atoms, 4×4×4 k-mesh): 11 s (bands at 19 k-points) and 14 s (bands at 81 k-points) on 4 vCPUs (Intel Xeon).", "Together these used 4.3 vCPU-minutes."]}}